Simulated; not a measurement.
{"formula": "CaN2", "space_group": "C2/c", "property": "electric field gradients and quadrupole couplings", "method": {"name": "r²SCAN", "program": "dft", "known_error": "In our tests on 74 crystals, none a known magnet or with a U, 83 quadrupole couplings lay typically 10% from the measured ones, but small ones can be far off, and in four salts with nearly degenerate d orbitals Fe's Mössbauer splittings were mostly 1.6 to 3 times too large."}, "notes": ["The gradients are for atoms at rest. Vzz is the tensor's principal value of largest size. A coupling is the size of eQVzz/h, for the isotope's tabulated quadrupole moment Q (Stone, IAEA, INDC(NDS)-0833, 2021)."], "caution": "Some of these results are doubtful; see the notes after them.", "structure": {"cell": {"a": 6.222, "b": 3.945, "c": 6.546, "beta": 105.05}, "sites": [["Ca", "4e", 0, 0.192, 0.25], ["N", "8f", 0.2027, 0.3707, 0.9448]], "relaxed_in": "r²SCAN", "starting_structure": "a calculated one from the Open Quantum Materials Database"}, "values": {"sites": {"Ca": {"Vzz_1e21_V_per_m2": 2.15, "asymmetry": 0.33, "isotope": "43Ca", "quadrupole_coupling_size_MHz": 2.12, "highest_NQR_line_MHz": 0.449}, "N": {"Vzz_1e21_V_per_m2": 0.89, "asymmetry": 0.26, "isotope": "14N", "quadrupole_coupling_size_MHz": 0.44, "highest_NQR_line_MHz": 0.359}}}, "ground_state": {"method": "r²SCAN", "program": "dft", "energy_above_hull_meV_per_atom": 0, "magnetic_order": "antiferromagnetic"}, "notes_on_the_results": {"notes": ["By Löwdin's projections, N's p orbital along the axis of Vzz holds 1.28 electrons, and the two across it 1.27 each on average. These counts move charge from anions to cations, so they compare only between sites with like neighbours, and to about 0.03 electron. In our tests an imbalance of under 0.2 electron followed the gradient poorly.", "At Ca, a coarser mesh of k-points may change the gradient by up to a quarter, or by 0.04 × 10²¹ V/m² where it is small.", "The gradients are those of the magnetic state, whose order, uneven filling of the orbitals or slight distortion can give a site a gradient or an asymmetry that the structure's symmetry forbids. Where it makes a site's atoms differ, the largest is given. Vzz runs from +0.25 to +0.89 at N. An NQR line leaves out the hyperfine field of that order, which would split it.", "The remaining notes are on the crystal's structure and ground state.", "Only some starts reach its moments, and DFT often gives such a metal moments that the real one lacks, so this one's may not be real.", "In its magnetic order, a distortion shifts atoms by up to 0.02 Å, which is averaged out in the structure that is given."]}, "run_times": {"this_property": ["r²SCAN single point with electric field gradients, 2 runs (12 atoms, spin-polarised): 54 s (616 k-points) and 1.8 min (1,296 k-points) on 16 vCPUs (AMD EPYC).", "r²SCAN single point (12 atoms, 616 k-points, spin-polarised): 92 s on 16 vCPUs (AMD EPYC).", "Together these used 68 vCPU-minutes."]}}